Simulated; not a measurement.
{"formula": "C5H3Cl2HgI2N", "space_group": "C2/c", "property": "effective masses", "method": {"name": "r²SCAN+rVV10 without spin–orbit coupling or phonons, as the bare bands' conductivity masses, averaged over each edge's carriers at 300 K", "program": "The DFT code and BoltzTraP2 26.3.1", "known_error": "In our tests against HSE06 with spin–orbit coupling, r²SCAN's mean masses were 8% off for the electrons of 12 semiconductors and 13% off for the holes of nine, which were mostly too light."}, "notes": ["A carrier's mass is the harmonic mean over directions.", "The distance to the next band is the least at one k-point, among the states within 0.1 eV of the edge.", "Spin–orbit coupling on its heavy atoms can change the masses markedly.", "Values are capped at 50 mₑ. A heavier mass is only rough, and the interpolation's noise can make it far too light.", "Coordinates of k are in the reciprocal axes of the conventional cell.", "The remaining notes are on the crystal's structure and ground state.", "The gap in r²SCAN+rVV10 is typically 20 to 30% too narrow, by our tests."], "values": {"electron_mass_mₑ": 1.7, "electron_masses_by_direction_mₑ": {"along b": 0.74, "at 8° from a": 2.9, "at 8° from the normal to the ab plane": 35}, "electron_density_of_states_mass_mₑ": 2.8, "effective_density_of_conduction_states_at_300_K_per_cm3": 1.2e+20, "conduction_bottom_at": "zone-boundary point k = (0.5, 0.5, −0.5)", "distance_to_the_next_conduction_band_eV": 0.0, "hole_mass_mₑ": 1.2, "hole_masses_by_direction_mₑ": {"along b": 0.41, "at 12° from a": "over 50", "at 12° from the normal to the ab plane": "over 50"}, "hole_density_of_states_mass_mₑ": 3.7, "effective_density_of_valence_states_at_300_K_per_cm3": 1.7e+20, "valence_top_at": "Γ", "distance_to_the_next_valence_band_eV": 0.0}, "structure": {"cell": {"a": 29.862, "b": 4.262, "c": 18.476, "beta": 114.86}, "sites": [["Hg", "8f", 0.1057, 0.1071, 0.4778], ["C", "8f", 0.0954, 0.0607, 0.1503], ["C", "8f", 0.1067, 0.0766, 0.2313], ["C", "8f", 0.1486, 0.0706, 0.7863], ["C", "8f", 0.1638, 0.2489, 0.675], ["C", "8f", 0.1774, 0.2351, 0.7567], ["N", "8f", 0.1237, 0.1006, 0.6239], ["H", "8f", 0.0632, 0.1785, 0.1062], ["H", "8f", 0.1586, 0.0577, 0.8497], ["H", "8f", 0.1855, 0.3796, 0.6505], ["I", "8f", 0.0307, 0.2993, 0.9234], ["I", "8f", 0.1837, 0.4413, 0.4898], ["Cl", "8f", 0.0682, 0.2781, 0.263], ["Cl", "8f", 0.2304, 0.4222, 0.8209]], "relaxed_in": "r²SCAN+rVV10", "starting_structure": "a measured one from the Crystallography Open Database"}, "ground_state": {"method": "r²SCAN+rVV10", "program": "dft", "energy_above_hull_meV_per_atom": 257, "magnetic_order": "none"}, "notes_on_the_results": {"notes": ["Holes, whose edge lies at Γ: 0.41 mₑ along b, 120 at 12° from a and 390 at 12° from the normal to the ab plane, with a harmonic mean of 1.22. Their density-of-states mass, with all bands and valleys, is 3.65 mₑ. At the edge's own wavevector, the next band lies 0.01 eV lower. Among the states within 0.1 eV of the edge, that vertical distance falls to zero."]}, "run_times": {"this_property": ["r²SCAN+rVV10 single point with band energies, 6 runs (56 atoms, 12 k-points): from 13 s (bands at 7 k-points) to 2.1 min (bands at 320 k-points) on 16 vCPUs, summing to 6.6 min.", "BoltzTraP2, band interpolation and Boltzmann transport (56 atoms, 13 bands, 348 irreducible k-points): 10 s on 4 vCPUs (Intel Xeon).", "Together these used 1.8 vCPU-hours."]}}